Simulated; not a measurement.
{"formula": "TaPt8Al2", "space_group": "C2/m", "property": "orbital make-up of the electronic states", "method": {"name": "r²SCAN, with Löwdin's projections of the states", "program": "our DFT code", "known_error": "In our tests on 61 crystals, our DFT code and VASP agreed within 0.05 eV on a centre and 1 point on a share nine times in ten, but another choice of orbitals often changes a share by 10 to 60% of itself, and typically moves a centre by 0.1 eV, or by 0.3 for an early metal's d and 0.7 for a metal's p."}, "notes": ["Our DFT code projects the states on free atoms' orbitals, made orthogonal by Löwdin's method, and our own script averages over energy, so counts and shares are approximate.", "A shell's centre is the mean energy of the middle 80% of its filled states, over all its element's atoms, and its marks are the means around their 10% and 90% points. Its count includes its share of the bonds, so a formally empty shell has one too.", "Energies are from the Fermi level, and states are counted down to −12 eV, or −17 for Ta 5d and Al 3p. A shell may have gaps between its marks, so its centre is a mean and needn't be a level. Weight in a distant band can pull a mark far out, and the centre too.", "Densities of states are of both spins, and are converged to about 5%, except beside narrow peaks and in dips. Those at the Fermi level are averaged over about 0.1 eV, so beside a steep edge they take in its tail.", "The rest of the states lies in shells that aren't named, such as most elements' outer s, or in no orbital, as between the atoms. Most metals' empty p shells aren't projected on, so their neighbours' counts and shares take in part of that weight.", "These states are calculated without spin–orbit coupling, which would split Pt 5d and Ta 5d."], "values": {"filled_shells": {"Ta 5d": {"electrons_per_atom": 3.7, "centre_eV": -3.63, "lower_mark_eV": -6.4, "upper_mark_eV": -0.6}, "Pt 5d": {"electrons_per_atom": 9.0, "centre_eV": -3.58, "lower_mark_eV": -6.1, "upper_mark_eV": -1.1}, "Al 3p": {"electrons_per_atom": 2.2, "centre_eV": -4.79, "lower_mark_eV": -8.1, "upper_mark_eV": -1.1}}, "states_at_the_fermi_level_per_eV_per_atom": 0.58, "mean_states_per_eV_per_atom_in_ranges_from_the_fermi_level": {"−1.5 to 0 eV": 0.77, "−0.3 to 0 eV": 0.77, "0 to 0.3 eV": 0.41, "0 to 1.5 eV": 0.33}, "shares_at_the_fermi_level_percent": {"Pt 5d": 70, "Ta 5d": 8, "Al 3p": 7, "the rest": 14}, "states_at_the_fermi_level_per_eV_per_atom_of_its_element": {"Ta 5d": 0.54, "Pt 5d": 0.55, "Al 3p": 0.23}}, "structure": {"cell": {"a": 13.966, "b": 4.011, "c": 6.324, "beta": 109.93}, "sites": [["Ta", "2a", 0, 0, 0], ["Pt", "4i", 0.1091, 0, 0.4584], ["Pt", "4i", 0.1796, 0, 0.9313], ["Pt", "4i", 0.3544, 0, 0.8017], ["Pt", "4i", 0.4583, 0, 0.2736], ["Al", "4i", 0.2832, 0, 0.3508]], "relaxed_in": "r²SCAN", "starting_structure": "a calculated one from the Alexandria database"}, "ground_state": {"method": "r²SCAN", "program": "our DFT code", "energy_above_hull_meV_per_atom": 73, "magnetic_order": "none"}, "notes_on_the_results": {"notes": ["Within 1.5 eV of the Fermi level the density of states, per eV and atom and averaged over about 0.1 eV, is highest (1.28) at the lower end of that range. Within 1.5 eV of the Fermi level it is lowest (0.24) at +1.05 eV."]}, "run_times": {"this_property": ["Our DFT code, r²SCAN single point with density of states (11 atoms, 486 k-points, 3,179-point k-mesh for the density of states): 39 s on 16 vCPUs (AMD EPYC)."]}}